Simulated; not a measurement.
{"formula": "Zr4FeRh3", "space_group": "P4/mmm", "property": "electric field gradients and quadrupole couplings", "method": {"name": "r²SCAN", "program": "dft", "known_error": "In our tests on 74 crystals, none a known magnet or with a U, 83 quadrupole couplings lay typically 10% from the measured ones, but small ones can be far off, and in four salts with nearly degenerate d orbitals Fe's Mössbauer splittings were mostly 1.6 to 3 times too large."}, "notes": ["The gradients are for atoms at rest. Vzz is the tensor's principal value of largest size. A coupling is the size of eQVzz/h, for the isotope's tabulated quadrupole moment Q (Stone, IAEA, INDC(NDS)-0833, 2021). A site's number counts its element's sites in the structure's order.", "The gradients are those of the magnetic state, whose order, uneven filling of the orbitals or slight distortion can give a site a gradient or an asymmetry that the structure's symmetry forbids. Where it makes a site's atoms differ, the largest is given. An NQR line leaves out the hyperfine field of that order, which would split it.", "The remaining notes are on the crystal's structure and ground state.", "r²SCAN puts the magnetic metals Cr, Fe and Co too low in energy beside many of their compounds, so one that has been made can seem unstable, most of all where that element is among its competing phases.", "r²SCAN can give a metal moments that are too large, or that the real one lacks, and can choose the wrong order."], "caution": "Some of these results are doubtful; see the notes after them.", "values": {"sites": {"Zr1": {"Vzz_1e21_V_per_m2": -0.76, "asymmetry": 0.0, "Vzz_axis": "along c", "isotope": "91Zr", "quadrupole_coupling_size_MHz": 3.23, "highest_NQR_line_MHz": 0.97}, "Zr2": {"Vzz_1e21_V_per_m2": 0.93, "asymmetry": 0.0, "Vzz_axis": "along c", "isotope": "91Zr", "quadrupole_coupling_size_MHz": 3.96, "highest_NQR_line_MHz": 1.19}, "Fe": {"Vzz_1e21_V_per_m2": 1.55, "asymmetry": 0.0}, "Rh1": {"Vzz_1e21_V_per_m2": -1.67, "asymmetry": 0.0}, "Rh2": {"Vzz_1e21_V_per_m2": -2.24, "asymmetry": 0.0}}}, "structure": {"cell": {"a": 3.267, "c": 13.052}, "sites": [["Zr", "2g", 0, 0, 0.12], ["Zr", "2g", 0, 0, 0.3737], ["Fe", "1c", 0.5, 0.5, 0], ["Rh", "1d", 0.5, 0.5, 0.5], ["Rh", "2h", 0.5, 0.5, 0.2525]], "relaxed_in": "r²SCAN", "starting_structure": "a calculated one from the Alexandria database"}, "ground_state": {"method": "r²SCAN", "program": "dft", "energy_above_hull_meV_per_atom": 59, "magnetic_order": "antiferromagnetic"}, "notes_on_the_results": {"notes": ["At Zr1, a coarser mesh of k-points changes the gradient by 7%.", "At Fe, Rh1 and Rh2, a coarser mesh of k-points may change the gradient by up to a quarter, or by 0.04 × 10²¹ V/m² where it is small."]}, "run_times": {"this_property": ["r²SCAN single point with electric field gradients, 2 runs (16 atoms, spin-polarised): 44 s (324 k-points) and 86 s (784 k-points) on 16 vCPUs."]}}